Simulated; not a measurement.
{"formula": "NbP4O12", "space_group": "C2/c", "property": "magnetic ground state among collinear orders", "method": {"name": "r²SCAN", "program": "dft", "known_error": "On insulators without a U in our tests, it told rightly whether a magnet has a net moment or is an antiferromagnet in 124 of 135, missed measured ordered moments by 0.4 μB on average, and gave an order to 9 of 22 that really have none. Its competing phases and elements may have used any of our builds. Put on one zero, their energies agreed within 0.13 meV per atom in nine of ten, but about one magnetic run in fifty ended in another state."}, "notes": ["The moments are spins alone, and a site's is that within a sphere whose radius is about 0.4 of its atom's shortest bond. That holds only a third to three quarters of a 4d or 5d ion's spin."], "caution": "Some of these results are doubtful; see the notes after them.", "structure": {"cell": {"a": 12.141, "b": 8.367, "c": 10.356, "beta": 121.42}, "sites": [["Nb", "4e", 0, 0.0547, 0.25], ["P", "8f", -0.0003, 0.2638, 0.973], ["P", "8f", 0.2009, 0.4844, 0.1871], ["O", "8f", 0.0282, 0.1244, 0.9058], ["O", "8f", 0.0248, 0.2328, 0.4018], ["O", "8f", 0.1131, 0.3616, 0.6602], ["O", "8f", 0.1179, 0.3846, 0.033], ["O", "8f", 0.1856, 0.0432, 0.3251], ["O", "8f", 0.2294, 0.4024, 0.3248]], "relaxed_in": "r²SCAN", "starting_structure": "a calculated one from the Materials Project"}, "values": {"magnetic_order": "antiferromagnetic", "kind_of_order_is_decided_in_this_method": false, "net_moment_μB_per_formula_unit": 0.0, "site_moments_μB": {"Nb": [0.47, -0.47]}, "list_of_orders": [{"order": "the ground state's order (spins opposed in all of the Nb–Nb pairs at 5.26 Å and all at 6.45 Å)", "energy_meV_per_magnetic_atom": -0.5}, {"order": "spins opposed in all of the Nb–Nb pairs at 5.26 Å and half at 6.45 Å", "energy_meV_per_magnetic_atom": -0.5}, {"order": "spins opposed in all of the Nb–Nb pairs at 5.26 Å and none at 6.45 Å", "energy_meV_per_magnetic_atom": -0.3}, {"order": "spins opposed in half of the Nb–Nb pairs at 5.26 Å and half at 6.45 Å", "energy_meV_per_magnetic_atom": -0.2}, {"order": "parallel spins", "energy_meV_per_magnetic_atom": 0}]}, "ground_state": {"method": "r²SCAN", "program": "dft", "energy_above_hull_meV_per_atom": 16}, "notes_on_the_results": {"notes": ["By their coarse meshes of k-points, the list's energies can be several meV off.", "The lowest orders that were compared lie within 1 meV per magnetic atom of each other, so in this method the crystal would order only below about 10 K, if at all, unless other pairs of spins couple more strongly.", "Learned potentials relaxed some other structures of this formula and put them higher, and DFT didn't calculate them, so one may still be lower.", "The magnetic order is undecided, since the lowest states are too close to rank with confidence. One of them has a net moment of 1.0 μB per formula unit, and the values are for another. Spins are opposed in all of the Nb–Nb pairs at 5.26 Å and in all at 6.45 Å. The spins form alternating (001) layers, 4.4 Å apart.", "This is the lowest state found from 11 collinear starts. The list's distances and energies, per Nb, are from rougher runs with fewer k-points, on the structure relaxed from parallel spins. With the full k-points, and relaxed only where that promised a gain, this state lies 0.5 meV per Nb below parallel spins. Relaxing this order promised next to no gain, so its structure is the one to which the parallel start relaxed. The gap depends on the order: in r²SCAN and on the same k-points, another state, with a net moment of 1.0 μB per formula unit, has a gap that is 0.20 eV narrower. The list leaves out further states, from −0.2 up.", "Without a U, the gap in r²SCAN of a compound with moments on an open d shell can be several times too narrow."]}}